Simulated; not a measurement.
{"formula": "WO3", "space_group": "P2_1/c", "property": "point defect", "of": {"defect": "Nb on W's site"}, "method": {"name": "r²SCAN supercell at one k-point, searched from several starting structures in PBEsol, relaxed in VASP, given its energies by single points in our DFT code, corrected for its size, and set against HSE06's band edges, with VASP's changes of energy in a larger supercell of 160 atoms", "program": "VASP 6.6.1 for the supercells' structures, with our DFT code for their energies, our DFT code for the band edges and the permittivity, and pydefect 0.10.1 for the correction", "known_error": "Twenty-four acceptors' levels were 0.26 eV from measured ones on average, and mostly too deep; formation energies were 0.5 eV off for Schottky and Frenkel pairs, nearly all in halides, and a like calculation of neutral oxygen vacancies was 0.8 eV off; those tests had no larger supercell, with which 21 acceptors' error fell from 0.22 to 0.16 eV. All those tests but the oxygen vacancies' had VASP's energies for the supercells, and not our DFT code's. The cells weren't relaxed again in our DFT code, which would usually change the energies only slightly."}, "notes": ["Charges from +3 to −1 were calculated, in a supercell of 64 atoms whose images lie 10.4 Å apart. There, at one mean-value k-point, away from Γ, VASP relaxed 52 defect structures with PBEsol, and then, with r²SCAN, the best at each charge that the defect held. A relaxation stops, often at its first step in the second functional, once it is predicted to gain under 4 meV more in the first or 8 meV in the second, and that gain is counted. One that runs out of steps may have up to 50 meV left. The size correction (after Kumagai and Oba) uses a static permittivity of 10 to 60 by axis.", "Where Nb has a partly filled d or f shell, its levels are less sure, since r²SCAN misplaces such a shell.", "Only the nearest neighbours are listed, so longer bonds may be left out. In such a compound of W, HSE06's gap may be too wide as well as too narrow, and the levels' depths err with it. The edges' error also passes into the formation energies of charged states, and of those with a shallow or localised carrier.", "The remaining notes are on the crystal's structure and ground state.", "The gap in r²SCAN is typically 20 to 30% too narrow, by our tests."], "caution": "Some of these results are doubtful; see the notes after them.", "values": {"host_band_gap_eV": 3.09, "stable_charges": null, "transition_levels": [{"charges": "+2/+1", "above_valence_band_eV": null, "below_conduction_band_eV": null}, {"charges": "+1/-1", "above_valence_band_eV": null, "below_conduction_band_eV": null}], "formation_energy_with_fermi_level_at_valence_band_top_eV": {"+2": null, "+1": null, "-1": 2.68}, "formation_energy_with_fermi_level_in_mid_gap_eV": 1.14, "growth_for_these_energies": {"favours_the_defect": "most", "chemical_potentials_from_elements_at_0_K_eV": {"Nb": -7.38, "W": -5.95}, "in_equilibrium_with": ["O₂ gas at 1000 K and 1 bar", "solid Nb₁₂WO₃₃ from the Materials Project"]}, "unpaired_electrons": {"+2": 1, "+1": 0, "-1": 0}}, "structure": {"cell": {"a": 5.285, "b": 5.193, "c": 7.742, "beta": 91.37}, "sites": [["W", "4e", 0.2458, 0.2351, 0.2139], ["O", "4e", 0.0395, 0.5372, 0.2827], ["O", "4e", 0.2482, 0.1849, 0.4941], ["O", "4e", 0.4687, 0.5315, 0.7173]], "relaxed_in": "r²SCAN", "starting_structure": "a calculated one from the Materials Project"}, "ground_state": {"method": "r²SCAN", "program": "our DFT code", "energy_above_hull_meV_per_atom": 0, "magnetic_order": "none"}, "notes_on_the_results": {"notes": ["Aligned by the mean electrostatic potential, HSE06's valence-band top lies 0.68 eV below r²SCAN's, and its conduction-band bottom 0.28 eV above r²SCAN's, whose gap is 2.12 eV with the supercell's settings. These values leave out spin–orbit coupling, which narrows the ground state's gap by 0.02 eV. Unless it is said below, a deep level stays put while those edges move, so its depth changes by that edge's shift.", "The formation energies and levels are from single points in our DFT code with r²SCAN, at the same k-point, on the structures that VASP relaxed: the perfect cell's and the defect's at charges of +3, +2, +1, 0 and −1, and also as the trapped hole distorts it. The elements' energies are our DFT code's too, as the chemical potentials are. The structures, the spins, the orbitals that decide which states count, the changes in the larger supercell and the relaxation that follows a capture are VASP's. So are r²SCAN's own gap and band edges above.", "With r²SCAN, VASP also relaxed the states that are stable or nearly so in a larger supercell, of 160 atoms whose images lie 13.9 Å apart, and corrected them likewise. That changed their energies by −0.11 eV at +2, +0.01 eV at +1, −0.06 eV at 0, −0.02 eV at 0 with the hole trapped and +0.02 eV at −1. The results include those changes, while the structures, the relaxation that follows a capture and any other state's energy are the first cell's. Counting from the valence-band top, the first cell alone gave (+2/−1) at 1.02 eV. Not all of that is settled.", "At a charge of −1, it has 5 O at 1.83 to 2.09 Å, where W had 5 O at 1.75 to 2.00 Å. At a charge of +2, with one unpaired electron and 90% of the atoms' spin on two O, it has 6 O at 1.85 to 2.22 Å, where W had 5 O at 1.75 to 2.00 Å, and lies 0.6 Å off the site, and one O atom has moved 1.4 Å off its site.", "At a charge of +1 it or the atoms near it can rearrange, but the best such structure that was found misses being stable by 0.41 eV where it comes nearest: it has 6 O at 1.86 to 2.15 Å, where W had 5 O at 1.75 to 2.00 Å, and lies 0.3 Å off the site, and one O atom has moved 1.3 Å off its site.", "The following capture's numbers are only for information, and aren't settled, since one of its two states is never stable. At a charge of 0 the defect can capture an electron from the conduction-band bottom, which frees 2.45 eV. The atoms then move, by 2.1 amu^½ Å in mass-weighted distance, and give 0.92 eV to phonons, so the emission peaks at 1.53 eV. Of that relaxation, 0.33 eV is the correction for the cell's size, mostly for the ions' polarisation beyond it. The motion and its forces are only those within the cell. By the forces that set off that motion, the phonons' mean energy is 65 meV, and so the Huang–Rhys factor is 14. That makes the band 0.58 eV wide at half its height in the cold, and 0.63 eV at 300 K. The two states' parabolas cross 0.64 eV up, which is the classical barrier to capture without light. Any error in HSE06's gap passes into these energies. This capture is at the level (0/−1), 0.64 eV above the valence-band top and 2.45 eV below the conduction-band bottom. That isn't among the levels above, since the state at a charge of 0 misses being stable by 0.42 eV where it comes nearest. In that state the hole traps itself. 56% of its orbital is on one O, with 17% on another O nearby. The first O's bond to Nb, of 1.83 Å, lengthens by 0.11 Å, and its bond to W, of 2.06 Å, lengthens by 0.08 Å.", "These further numbers aren't settled. A state at a charge of +3 isn't counted, since this method can't put a further, loosely held hole on the same footing as the trapped first one. If it is counted, then by r²SCAN's own states, at +3, +2, +1, 0 and −1, without the trapped one, (+3/+2) lies 0.10 eV above the valence-band top.", "The closed shell at a charge of +1 came out unstable beside a stable open one, from whose structure it wasn't started. So a lower form or spin of it may have been missed, and its energy and levels aren't settled.", "These numbers aren't settled, and are only for information. The charges that came out stable are +2 and −1. With the Fermi level at the valence-band top, the formation energy came out at 0.97 eV at a charge of +1. Counted from the valence-band top, the runs put the level (+2/−1) at 1.06 eV.", "With the Fermi level at the valence-band top, the formation energy is 2.04 eV at a charge of 0. By these runs that charge is never stable.", "O₂ is taken as no richer than at 1000 K and 1 bar, and all else is at 0 K. With the Fermi level less than 0.25 eV above the valence-band top, or less than 0.40 eV below the conduction-band bottom, its energy is below zero, so it would form until it had pushed the Fermi level back.", "This study doesn't settle the formation energy at a charge of +2, so no value is given for it."]}, "run_times": {"this_property": ["Our DFT code, r²SCAN single point, 8 runs: from 5 s (16 atoms, 48 k-points) to 73 s (64 atoms, 1 k-point, charged cell) on 4 vCPUs, summing to 4.4 min.", "Our DFT code, HSE06 single point with band energies (16 atoms, 48 k-points, bands at 4 k-points): 72 s on 16 vCPUs (Intel Xeon).", "Our DFT code, r²SCAN single point with band energies, 2 runs (16 atoms, 96 k-points): 7 s (bands at 4 k-points) and 13 s (bands at 14 k-points) on 4 vCPUs.", "Our DFT code, r²SCAN DFPT Γ-point phonons, permittivity and Born charges with their ground state (16 atoms, 72 k-points, further k-points of its own for the field's response): 84 s on 16 vCPUs (Intel Xeon).", "pydefect, finite-size charge corrections, 66 runs: 1 to 4 s each on 4 vCPUs, summing to 2.3 min.", "Its runs, timed or not, include those on the perfect crystal, and any on an element, but not those behind its hull of competing phases."]}}